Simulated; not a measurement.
{"formula": "La8SnAs5", "space_group": "I-4", "property": "relaxed structure and formation energy", "method": {"name": "r²SCAN+rVV10", "program": "dft"}, "notes": ["A learned potential took the relaxation's first steps, and DFT finished it. No distortion of lower symmetry was looked for, except any that an order of spins or orbitals brings, so the crystal may be unstable against one.", "The values with spin–orbit coupling rest on a further run, with no atom moved. All the others leave it out.", "The hull is built from a list of measured and predicted phases of these elements, in the same method. Most of those were relaxed by a learned potential and then loosely by DFT, which in a few left the potential's cell as it was.", "The states at the Fermi level are averaged over about 0.1 eV.", "A label such as La1 counts that element's sites, in the structure's order.", "Our list of phases has no other structure of this formula, so none was compared."], "values": {"formation_energy_eV_per_atom": -1.44, "energy_above_hull_meV_per_atom": 36, "cohesive_energy_eV_per_atom": 5.2, "band_gap_eV": 0.0, "states_at_fermi_level_per_eV_per_atom": 0.82, "unenhanced_sommerfeld_coefficient_mJ_per_K2_per_mol_of_atoms": 1.92, "density_g_per_cm3": 6.66, "volume_Å3_per_atom": 28.59, "magnetic_order": "none", "formation_energy_with_spin_orbit_eV_per_atom": -1.442, "band_gap_with_spin_orbit_eV": 0.0, "states_at_fermi_level_with_spin_orbit_per_eV_per_atom": 0.82, "dimensions_of_bonding": 3, "is_polar": false, "nearest_neighbours_Å": {"La–As": 3.01, "La–Sn": 3.22}, "neighbours": {"La1": "5 As at 3.03 to 3.46 Å, 1 Sn at 3.22 Å and 7 La (1 at 3.26 and 6 at 3.65 to 4.13 Å)", "La2": "5 As at 3.01 to 3.41 Å, 1 Sn at 3.40 Å and 5 La at 3.65 to 4.05 Å", "Sn": "8 La (4 at 3.22 and 4 at 3.40 Å)", "As1": "8 La (4 at 3.04 and 4 at 3.32 Å)", "As2": "8 La at 3.01 to 3.46 Å"}, "lowest_mixture_of_other_formulas": [{"formula": "LaAs", "space_group": "Fm-3m", "share_of_atoms": 0.714, "formation_energy_eV_per_atom": -1.834, "structure_is_from": "the Materials Project"}, {"formula": "La3Sn", "space_group": "Pm-3m", "share_of_atoms": 0.286, "formation_energy_eV_per_atom": -0.581, "structure_is_from": "the Materials Project"}], "energy_above_that_mixture_meV_per_atom": 36}, "structure": {"cell": {"a": 9.312, "c": 9.231}, "sites": [["La", "8g", 0.0587, 0.3353, 0.9359], ["La", "8g", 0.0708, 0.1865, 0.3085], ["Sn", "2a", 0, 0, 0], ["As", "2c", 0, 0.5, 0.25], ["As", "8g", 0.1307, 0.2415, 0.6263]], "relaxed_in": "r²SCAN+rVV10", "before_relaxation": {"source": "a guess, made by putting other elements into a known structure and scaling its cell", "space_group": "I-4", "cell": {"a": 9.289, "c": 9.287}, "sites": [["La", "8g", 0.0647, 0.3197, 0.9418], ["La", "8g", 0.0684, 0.1826, 0.3071], ["Sn", "2a", 0, 0, 0], ["As", "2c", 0, 0.5, 0.25], ["As", "8g", 0.1258, 0.2478, 0.6254]]}}, "notes_on_the_results": {"notes": ["Through its 5 As, La1 shares faces with 3 La, edges with 5 La, and corners with 16 La (La–As–La 91 to 164°). Through its 5 As, La2 shares faces with 2 La, edges with 8 La, and corners with 13 La (La–As–La 97 to 164°). That count leaves out Sn.", "The formation energy is relative to double hcp La, grey Sn and grey As.", "No lower state came from starting with parallel or opposed spins. The first, coarse run had moments, which died in the relaxation."], "on_the_method": {"known_error": "On compounds with a large volume per atom in our tests, it missed measured formation enthalpies by 0.06 eV per atom and volumes by 1.7% on average. Its competing phases and elements may have used any of our builds. Put on one zero, their energies agreed within 0.13 meV per atom in nine of ten, but about one magnetic run in fifty ended in another state."}}, "run_times": {"relaxation_and_ground_state": ["The learned potential PET-MAD, first guess at the structure, which DFT may not use (14 atoms): 12 s on 4 vCPUs (Intel Xeon).", "r²SCAN+rVV10 single point, 2 runs (14 atoms): 25 s (108 k-points, light settings) and 44 s (3×3×3 k-mesh, spin-polarised) on 4 vCPUs (AMD EPYC).", "r²SCAN+rVV10 single point, 16 runs: from 17 s to 60 s (both of those: 14 atoms, 108 k-points, spin-polarised, light settings) on 16 vCPUs, summing to 8.6 min.", "r²SCAN+rVV10 relaxation, 2 runs (14 atoms, 96 k-points, spin-polarised, 7 steps): 51 to 62 s each on 16 vCPUs.", "r²SCAN+rVV10 single point with band energies (14 atoms, 108 k-points, bands at 89 k-points): 46 s on 16 vCPUs (AMD EPYC).", "r²SCAN+rVV10 single point with density of states (14 atoms, 4×4×4 k-mesh, 8×8×8 k-mesh for the density of states): 21 s on 16 vCPUs (AMD EPYC).", "r²SCAN+rVV10+SOC single point with density of states (14 atoms, 4×4×4 k-mesh, 8×8×8 k-mesh for the density of states): 84 s on 16 vCPUs (AMD EPYC).", "Together these used 3.6 vCPU-hours."]}}